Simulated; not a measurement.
{"formula": "CrGeOS", "space_group": "Amm2", "property": "Bader charges", "method": {"name": "r²SCAN+rVV10, with Bader's analysis of the density", "program": "our DFT code", "known_error": "In our tests on over 100 crystals, our DFT code's and VASP's mean charges of an element differed by 0.01 e in the median, and by about 0.3 e at most, in perchlorates, where our DFT code's match a calculation with all the electrons."}, "notes": ["A Bader charge is not an oxidation state: in a salt it's usually smaller, and in an alloy it also counts how the atoms share the space.", "Our own script averages the atoms' charges, and gives any maximum of the density on a bond between two like atoms of a non-metal or metalloid to those atoms.", "Electrons between the atoms, as in an electride, count as an atom's unless the density has a maximum there.", "The remaining notes are on the crystal's structure and ground state.", "Without a U, r²SCAN+rVV10 can turn an insulating sulfide or selenide with moments into a metal, as r²SCAN did GaV₄S₈ in our tests, though most such metals had no gap in HSE06 either.", "r²SCAN+rVV10 can give a metal moments that are too large, or that the real one lacks, and can choose the wrong order."], "caution": "The crystal's structure or ground state is in some doubt; see the notes after the results.", "structure": {"cell": {"a": 2.843, "b": 3.004, "c": 15.08}, "sites": [["Cr", "2a", 0, 0, 0], ["Ge", "2b", 0.5, 0, 0.2107], ["O", "2b", 0.5, 0, 0.089], ["S", "2b", 0.5, 0, 0.4207]], "relaxed_in": "r²SCAN+rVV10", "starting_structure": "a calculated one from the Alexandria database"}, "values": {"mean_charges_e": {"Cr": 1.45, "Ge": 0.6, "O": -1.22, "S": -0.83}, "mean_basin_volumes_Å3": {"Cr": 9.3, "Ge": 21.8, "O": 12.5, "S": 20.8}}, "ground_state": {"method": "r²SCAN+rVV10", "program": "our DFT code", "energy_above_hull_meV_per_atom": 458, "magnetic_order": "antiferromagnetic"}, "notes_on_the_results": {"notes": ["The remaining notes are on the crystal's structure and ground state.", "Another structure of this formula, one from Alexandria in space group Cm, lies 71 meV per atom below the crystal.", "In its magnetic order, a distortion strains the crystal by up to 0.6% and shifts atoms by up to 0.03 Å, which is averaged out in the structure that is given."]}, "run_times": {"this_property": ["Our DFT code, r²SCAN+rVV10 single point with Bader charges (8 atoms, 720 k-points, spin-polarised): 34 s on 16 vCPUs (AMD EPYC)."]}}